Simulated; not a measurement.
{"formula": "In2USnCl8", "space_group": "P-1", "property": "Bader charges", "method": {"name": "r²SCAN+rVV10, with Bader's analysis of the density", "program": "our DFT code", "known_error": "In our tests on over 100 crystals, our DFT code's and VASP's mean charges of an element differed by 0.01 e in the median, and by about 0.3 e at most, in perchlorates, where our DFT code's match a calculation with all the electrons."}, "notes": ["Sites are numbered by element in the order of the structure's list, and are given only where an element's atoms differ by 0.05 e or more.", "A Bader charge is not an oxidation state: in a salt it's usually smaller, and in an alloy it also counts how the atoms share the space.", "Our own script averages the atoms' charges, and gives any maximum of the density on a bond between two like atoms of a non-metal or metalloid to those atoms.", "The values leave out spin–orbit coupling.", "The remaining notes are on the crystal's structure and ground state.", "A partly filled 5f shell has several states in r²SCAN, and a calculation can end in one that is up to 0.1 eV per atom above the lowest, with another gap and another ranking of the magnetic orders. In our tests against measurement, r²SCAN bound uranium's fluorides and chlorides too strongly, by 0.06 to 0.24 eV per atom, and most at its highest valences.", "The ground state's moments on uranium are the spins alone, without the orbital moments that spin–orbit coupling brings. The real moments on uranium, and their order, may be quite different, or they may vanish.", "r²SCAN puts the filled 5f levels of uranium too high and the empty ones too low, so the real gap may be much wider than r²SCAN's, as it was by 1.5 to 2 eV in our tests of three dioxides.", "With spin–orbit coupling a gap in r²SCAN+rVV10 is usually too narrow, so it needn't be nearer the real one than the gap without.", "r²SCAN+rVV10 can choose the wrong magnetic order, or give one to a crystal that really has none."], "caution": "The crystal's structure or ground state is in some doubt; see the notes after the results.", "structure": {"cell": {"a": 6.125, "b": 8.387, "c": 7.813, "alpha": 105.15, "beta": 89.14, "gamma": 109.95}, "sites": [["In", "2i", 0.3616, 0.7044, 0.4941], ["U", "1a", 0, 0, 0], ["Sn", "1c", 0, 0.5, 0], ["Cl", "2i", 0.1293, 0.4328, 0.6552], ["Cl", "2i", 0.1446, 0.9687, 0.686], ["Cl", "2i", 0.2883, 0.8607, 0.1007], ["Cl", "2i", 0.2884, 0.3361, 0.1175]], "relaxed_in": "r²SCAN+rVV10", "starting_structure": "a calculated one from the Alexandria database"}, "values": {"mean_charges_e": {"In": 0.8, "U": 2.38, "Sn": 1.36, "Cl": -0.67}, "charges_of_unlike_sites_e": {"Cl1": -0.7, "Cl2": -0.63, "Cl3": -0.66, "Cl4": -0.67}, "mean_basin_volumes_Å3": {"In": 33.6, "U": 19.1, "Sn": 21.9, "Cl": 31.8}}, "ground_state": {"method": "r²SCAN+rVV10", "program": "our DFT code", "energy_above_hull_meV_per_atom": 85, "magnetic_order": "ferromagnetic", "kind_of_order_is_decided_in_this_method": false}, "notes_on_the_results": {"notes": ["The remaining notes are on the crystal's structure and ground state.", "The crystal's relaxation moved far from the starting structure.", "The magnetic order is undecided, since the lowest states are too close to rank with confidence."]}, "run_times": {"this_property": ["Our DFT code, r²SCAN+rVV10 single point with Bader charges (12 atoms, 144 k-points, spin-polarised): 11 min on 16 vCPUs (Intel Xeon)."]}}